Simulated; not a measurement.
{"formula": "BiSnBS4", "space_group": "P2_1", "property": "point defect", "of": {"defect": "Be on B's site"}, "method": {"name": "HSE06 supercell at one k-point, with the atoms held where r²SCAN+rVV10 left them after a search in PBEsol, and corrected for its size", "program": "VASP 6.6.1, with our DFT code for the band gap and the permittivities, and pydefect 0.10.1 for the correction"}, "notes": ["Charges from +1 to −1 were calculated, in a supercell of 56 atoms whose images lie 11.2 Å apart. There, at one mean-value k-point, away from Γ, VASP relaxed ten defect structures with PBEsol, and then, with r²SCAN+rVV10, the best at each charge that the defect held. A relaxation stops, often at its first step in the second functional, once it is predicted to gain under 4 meV more in the first or 8 meV in the second, and that gain is counted. One that runs out of steps may have up to 50 meV left. The size correction (after Kumagai and Oba) uses a static permittivity of 11 to 56 by axis.", "This Be has no valence electron left to give once the defect's charge is −1, so at +1 the further holes are on the host's atoms. Only the nearest neighbours are listed, so longer bonds may be left out.", "The remaining notes are on the crystal's structure and ground state.", "Without spin–orbit coupling, the gap in r²SCAN+rVV10 of a compound of Pb, Bi or Po can be far wider than the real one, as it is in PbTe and Bi₂Te₃.", "With spin–orbit coupling a gap in r²SCAN+rVV10 is usually too narrow, so it needn't be nearer the real one than the gap without."], "values": {"host_band_gap_eV": 2.05, "stable_charges": [1, -1], "transition_levels": [{"charges": "+1/-1", "above_valence_band_eV": 0.5, "below_conduction_band_eV": 1.56}]}, "structure": {"cell": {"a": 5.979, "b": 6.267, "c": 9.124, "beta": 107.63}, "sites": [["Bi", "2a", 0.1919, 0, 0.355], ["Sn", "2a", 0.2301, 0.0724, 0.9426], ["B", "2a", 0.3468, 0.4963, 0.3032], ["S", "2a", 0.0651, 0.4929, 0.3398], ["S", "2a", 0.0967, 0.4801, 0.9218], ["S", "2a", 0.4931, 0.251, 0.2826], ["S", "2a", 0.5035, 0.7403, 0.2988]], "relaxed_in": "r²SCAN+rVV10", "starting_structure": "a guess, made by putting other elements into another crystal's structure, and relaxing or resizing it with learned potentials"}, "ground_state": {"method": "r²SCAN+rVV10", "program": "our DFT code", "energy_above_hull_meV_per_atom": 0, "magnetic_order": "none"}, "notes_on_the_results": {"notes": ["VASP then ran HSE06 on four of the defect's structures and on the perfect cell, with the atoms held. Those are the states that were stable in r²SCAN or might become so, and the hybrid hasn't tested any other charge. The valence-band top is the perfect cell's highest level, moved by r²SCAN's step from its k-point to the true top, and the gap of 2.1 eV is HSE06's by our DFT code. These values leave out spin–orbit coupling, which narrows the ground state's gap by 0.18 eV.", "As the Fermi level rises through the gap, the defect's charge goes from +1 to −1. (+1/−1) lies 0.50 eV above the valence-band top and 1.56 eV below the conduction-band bottom. It takes more than one electron at once (negative U), and there the charge 0 lies 0.23 eV higher.", "Counting from the valence-band top, the study from r²SCAN+rVV10's energies, in the same gap, has (+1/−1) at 0.45 eV.", "At a charge of −1, it has 3 S at 1.97 to 1.99 Å, where B had 3 S at 1.81 Å. At a charge of +1, it has 3 S at 1.98 to 2.03 Å, where B had 3 S at 1.81 Å, and lies 0.4 Å off the site, and one S atom has moved 1.0 Å towards the defect's site."], "on_the_method": {"known_error": "Only two deep acceptors' levels were checked, which were 0.06 and 0.13 eV deeper than measured."}}, "run_times": {"this_property": ["Our DFT code, r²SCAN single point, 2 runs (14 atoms): 10 s (30 k-points) and 26 s (120 k-points) on 4 vCPUs (AMD EPYC).", "Our DFT code, r²SCAN single point with band energies (14 atoms, 30 k-points, bands at 100 k-points): 16 s on 16 vCPUs (AMD EPYC).", "Our DFT code, r²SCAN single point with band energies, 2 runs (14 atoms, 30 k-points): 22 s (bands at 35 k-points) and 26 s (bands at 40 k-points) on 4 vCPUs (AMD EPYC).", "Our DFT code, HSE06 single point with band energies (14 atoms, 30 k-points, bands at 5 k-points): 88 s on 16 vCPUs (AMD EPYC).", "Our DFT code, r²SCAN single point with band energies (14 atoms, 60 k-points, bands at 4 k-points): 20 s on 4 vCPUs (AMD EPYC).", "Our DFT code, r²SCAN DFPT Γ-point phonons, permittivity and Born charges with their ground state (14 atoms, 60 k-points, further k-points of its own for the field's response): 61 s on 16 vCPUs (AMD EPYC).", "Our DFT code, r²SCAN DFPT Γ-point phonons with their ground state (14 atoms, 200 k-points): 87 s on 16 vCPUs (AMD EPYC).", "pydefect, finite-size charge corrections, 14 runs: 1 to 4 s each on 4 vCPUs (AMD EPYC), summing to 30 s.", "Its runs, timed or not, include those on the perfect crystal, and the semilocal search for the defect's structures."]}}